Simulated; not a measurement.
{"material": "amorphous Fe₆₀Co₂₀B₁₄Zr₆", "nominal_atomic_percent": {"B": 14.0, "Co": 20.0, "Fe": 60.0, "Zr": 6.0}, "how_its_cells_were_made": "The learned potential PET-OMat-S 1.0 cooled 4 melts of about 100 atoms (starting temperature 2600 to 2800 K) at 71 to 76 K/ps, with its pressure corrected to DFT's, to 45% of their starting temperature, and then to 300 K in a few ps. VASP, in r²SCAN at one k-point, with collinear spin from a ferromagnetic start, then relaxed each glass's atoms and volume at 0 K. So fast a quench leaves more disorder than a real glass has, and the composition may really crystallise or unmix.", "cell": "Number 2 of 4. One cell's values scatter about the glass's.", "atoms_in_the_cell": {"B": 14, "Co": 20, "Fe": 60, "Zr": 6}, "structure": {"method": "A learned potential's quench, relaxed in r²SCAN by VASP.", "cubic_cell_side_angstrom": 10.449, "positions_angstrom": {"B": [[2.27, 1.5, 9.35], [6.8, 1.48, 5.2], [5.75, 6.9, 1.18], [0.73, 9.01, 9.74], [1.67, 3.21, 5.0], [9.56, 2.07, 7.36], [8.55, 8.88, 1.29], [2.14, 7.54, 5.2], [3.62, 9.95, 3.53], [3.48, 1.24, 2.94], [10.12, 9.02, 4.2], [0.33, 3.74, 2.02], [5.14, 8.15, 6.06], [10.06, 6.2, 8.74]], "Co": [[3.38, 9.32, 5.53], [4.37, 5.52, 2.24], [1.55, 7.06, 9.21], [6.77, 3.72, 9.78], [7.2, 8.22, 7.27], [7.28, 2.74, 3.55], [6.84, 10.33, 8.38], [0.87, 4.58, 3.74], [4.67, 5.28, 6.26], [1.8, 2.36, 3.1], [2.05, 9.06, 8.03], [2.68, 3.45, 9.45], [2.3, 10.4, 2.02], [0.22, 7.02, 4.63], [5.79, 4.82, 4.11], [1.76, 7.99, 1.05], [3.3, 1.91, 0.99], [5.33, 6.98, 7.85], [5.28, 3.02, 5.44], [10.06, 7.8, 2.53]], "Fe": [[0.46, 0.4, 3.52], [8.78, 3.62, 1.46], [5.56, 5.78, 9.98], [9.89, 8.42, 8.15], [4.78, 2.91, 2.72], [3.48, 5.46, 8.54], [8.07, 6.71, 1.57], [7.24, 4.37, 5.97], [2.91, 6.04, 0.46], [9.09, 4.09, 8.05], [2.43, 10.12, 10.17], [1.76, 8.78, 3.57], [4.1, 6.84, 4.54], [4.95, 1.12, 6.67], [3.41, 4.15, 4.2], [10.35, 4.1, 5.93], [8.02, 8.5, 3.59], [9.98, 7.4, 0.04], [4.85, 0.09, 1.7], [8.52, 5.28, 10.12], [0.2, 5.79, 1.69], [1.18, 5.0, 7.92], [0.43, 0.4, 8.48], [0.4, 4.45, 10.19], [0.13, 9.64, 1.31], [4.72, 9.41, 7.64], [0.79, 2.72, 8.29], [2.37, 4.1, 1.64], [2.15, 5.45, 5.67], [8.85, 0.09, 7.15], [8.95, 8.34, 5.8], [3.95, 8.09, 2.22], [5.1, 3.68, 7.98], [5.4, 8.9, 4.03], [2.74, 1.21, 5.01], [0.54, 1.61, 5.88], [6.68, 6.81, 5.51], [6.93, 5.38, 7.98], [6.69, 9.88, 5.75], [2.66, 0.83, 7.47], [8.57, 2.48, 5.62], [8.96, 6.16, 6.89], [8.8, 0.26, 4.64], [3.22, 7.35, 7.0], [6.89, 0.37, 3.09], [5.01, 0.88, 4.28], [4.55, 3.84, 0.32], [0.84, 9.55, 5.95], [0.77, 7.06, 6.85], [2.89, 3.25, 6.73], [6.57, 2.19, 1.24], [6.44, 8.71, 1.75], [2.21, 6.39, 3.08], [9.79, 2.59, 3.5], [9.17, 9.87, 9.9], [6.21, 6.81, 3.14], [8.8, 0.75, 1.87], [6.95, 10.39, 0.29], [6.58, 4.7, 1.73], [7.04, 2.22, 7.42]], "Zr": [[4.32, 8.33, 10.01], [0.67, 1.76, 0.71], [8.52, 1.93, 9.62], [4.88, 1.33, 9.43], [7.42, 7.77, 9.69], [8.64, 5.38, 3.85]]}}, "density": {"method": "The volume that VASP's r²SCAN gave after the learned potential's quench.", "known_error": "Against 31 measured amorphous metals it was 3% high on average, and its root-mean-square error in a change was 9%.", "g_per_cm3": 7.61}}